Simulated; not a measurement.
{"material": "amorphous P₀.₆Ga₀.₄O₂.₁ on 4H-SiC", "family": "amorphous insulators on GaN and silicon carbide", "design": {"channel": "4H-SiC", "host": "P", "guest": "Ga", "share": 0.4, "nitrogen": 0}, "what": "one periodic stack of amorphous P₀.₆Ga₀.₄O₂.₁ and 4H-SiC(0001), with two interfaces", "formula": "Ga14C120H24O83P20Si120", "method": "Quenched from the melt with the learned potential PET-MAD, and partly relaxed in r²SCAN with the channel's inner planes held. The barriers use this stack's line-up, HSE06 edges for the channel, and dielectric-dependent PBE0 edges for the vibrating glass. The channel is two mirrored halves, whose backs are capped with hydrogen and face each other across a gap.", "check_against_measurements": {"summary": "Barriers for holes were compared with 18 photoemission values from three groups, mostly of simple oxides on GaN. A change of insulator within one group's values was 0.63 eV off, against 1.03 eV for predicting no change, but among the metal oxides alone it was hardly better than predicting no change. Barriers for electrons failed the same check (1.6 eV off, no better than no change), and oxynitrides, the interface's own dipole and the other properties are unchecked.", "properties": {"barrier for holes": {"bar": "missed, with an error in a change of 0.63 eV, where 0.5 was allowed and predicting no change gives 1.03", "least_change_taken_as_resolved": "0.65 eV"}}, "failed": {"barrier for electrons": "an error in a change of 1.63 eV, against a bar of 0.50 and 1.60 for predicting no change"}}, "known_limit": "Against 12 measured cases on GaN and SiC, ten of this method's conduction edges were within about 0.8 eV, as often high as low. MgO's was about 3 eV too low, and that of an oxide of Al and Ti 1.5 eV too high. So a change in the barrier for electrons between insulators was no better than predicting none.", "caveats": ["By our own rule, a cell is partly crystallised if its cations' strongest Bragg peak is over half a perfect crystal's. Glassy ones have 0.15 to 0.4 of it, and some lie between.", "The hybrid's gaps of these glasses can miss those of real films by about 2 eV either way. Silica's is 9.9 eV against a measured 8.9 (Afanas'ev and Stesmans, 2000), and MgO's barriers on GaN are 2.3 eV for holes and 0.1 for electrons, against a measured 1.2 and 2.8 (Supardan and colleagues, 2019)."], "quench_ps": 13.8, "partly_crystallised": false, "strongest_bragg_peak_of_the_cations": 0.248, "barriers_ev": {"electrons": 2.923, "holes": 2.251}, "r2scan_gap_at_one_k_point_ev": 1.344, "largest_force_left_ev_angstrom": 0.028, "structure_from_learned_potential": {"lattice_angstrom": [[9.228, 5.328, 0.0], [-9.228, 5.328, 0.0], [0.0, 0.0, 46.853]], "sites_fractional": [["Si", 0.999, 0.5061, 0.5862], ["Si", 0.1647, 0.8337, 0.5858], ["Si", 0.0033, 0.0031, 0.5836], ["Si", 0.1666, 0.3307, 0.5845], ["Si", 0.34, 0.6727, 0.586], ["Si", 0.3302, 0.168, 0.583], ["Si", 0.5006, 0.4985, 0.5851], ["Si", 0.6638, 0.8389, 0.5842], ["Si", 0.5029, 0.0096, 0.5829], ["Si", 0.6677, 0.3368, 0.5815], ["Si", 0.8274, 0.6667, 0.5859], ["Si", 0.8317, 0.1711, 0.5834], ["C", 0.1701, 0.6688, 0.5726], ["C", 0.3321, 0.0014, 0.5719], ["C", 0.166, 0.1678, 0.5693], ["C", 0.3332, 0.5013, 0.5729], ["C", 0.4997, 0.8396, 0.571], ["C", 0.4986, 0.3326, 0.5706], ["C", 0.664, 0.6704, 0.572], ["C", 0.8343, 0.0035, 0.5724], ["C", 0.6683, 0.1705, 0.569], ["C", 0.8331, 0.5045, 0.5709], ["C", 0.9968, 0.8327, 0.572], ["C", 0.001, 0.3371, 0.5729], ["Si", 0.1675, 0.6669, 0.5318], ["Si", 0.3328, 0.9998, 0.5311], ["Si", 0.1666, 0.1668, 0.5301], ["Si", 0.333, 0.5003, 0.5316], ["Si", 0.4994, 0.834, 0.5308], ["Si", 0.4995, 0.3332, 0.5305], ["Si", 0.6663, 0.6673, 0.5314], ["Si", 0.8335, 0.0004, 0.5311], ["Si", 0.667, 0.1671, 0.5297], ["Si", 0.8337, 0.5014, 0.5309], ["Si", 0.9992, 0.8327, 0.5314], ["Si", 0.0003, 0.3344, 0.5315], ["C", 0.1667, 0.5, 0.5178], ["C", 0.3333, 0.8333, 0.5178], ["C", 0.1667, 1.0, 0.5178], ["C", 0.3333, 0.3333, 0.5178], ["C", 0.5, 0.6667, 0.5178], ["C", 0.5, 0.1667, 0.5178], ["C", 0.6667, 0.5, 0.5178], ["C", 0.8333, 0.8333, 0.5178], ["C", 0.6667, 1.0, 0.5178], ["C", 0.8333, 0.3333, 0.5178], ["C", 0.0, 0.6667, 0.5178], ["C", 0.0, 0.1667, 0.5178], ["Si", 0.1667, 0.5, 0.4774], ["Si", 0.3333, 0.8333, 0.4774], ["Si", 0.1667, 1.0, 0.4774], ["Si", 0.3333, 0.3333, 0.4774], ["Si", 0.5, 0.6667, 0.4774], ["Si", 0.5, 0.1667, 0.4774], ["Si", 0.6667, 0.5, 0.4774], ["Si", 0.8333, 0.8333, 0.4774], ["Si", 0.6667, 1.0, 0.4774], ["Si", 0.8333, 0.3333, 0.4774], ["Si", 0.0, 0.6667, 0.4774], ["Si", 0.0, 0.1667, 0.4774], ["C", 0.1667, 0.6667, 0.464], ["C", 0.3333, 0.0, 0.464], ["C", 0.1667, 0.1667, 0.464], ["C", 0.3333, 0.5, 0.464], ["C", 0.5, 0.8333, 0.464], ["C", 0.5, 0.3333, 0.464], ["C", 0.6667, 0.6667, 0.464], ["C", 0.8333, 0.0, 0.464], ["C", 0.6667, 0.1667, 0.464], ["C", 0.8333, 0.5, 0.464], ["C", 0.0, 0.8333, 0.464], ["C", 0.0, 0.3333, 0.464], ["Si", 0.1667, 0.6667, 0.4237], ["Si", 0.3333, 0.0, 0.4237], ["Si", 0.1667, 0.1667, 0.4237], ["Si", 0.3333, 0.5, 0.4237], ["Si", 0.5, 0.8333, 0.4237], ["Si", 0.5, 0.3333, 0.4237], ["Si", 0.6667, 0.6667, 0.4237], ["Si", 0.8333, 0.0, 0.4237], ["Si", 0.6667, 0.1667, 0.4237], ["Si", 0.8333, 0.5, 0.4237], ["Si", 0.0, 0.8333, 0.4237], ["Si", 0.0, 0.3333, 0.4237], ["C", 1.0, 0.5, 0.4104], ["C", 0.1667, 0.8333, 0.4104], ["C", 0.0, 0.0, 0.4104], ["C", 0.1667, 0.3333, 0.4104], ["C", 0.3333, 0.6667, 0.4104], ["C", 0.3333, 0.1667, 0.4104], ["C", 0.5, 0.5, 0.4104], ["C", 0.6667, 0.8333, 0.4104], ["C", 0.5, 1.0, 0.4104], ["C", 0.6667, 0.3333, 0.4104], ["C", 0.8333, 0.6667, 0.4104], ["C", 0.8333, 0.1667, 0.4104], ["Si", 1.0, 0.5, 0.3699], ["Si", 0.1667, 0.8333, 0.3699], ["Si", 0.0, 0.0, 0.3699], ["Si", 0.1667, 0.3333, 0.3699], ["Si", 0.3333, 0.6667, 0.3699], ["Si", 0.3333, 0.1667, 0.3699], ["Si", 0.5, 0.5, 0.3699], ["Si", 0.6667, 0.8333, 0.3699], ["Si", 0.5, 1.0, 0.3699], ["Si", 0.6667, 0.3333, 0.3699], ["Si", 0.8333, 0.6667, 0.3699], ["Si", 0.8333, 0.1667, 0.3699], ["C", 0.1667, 0.6667, 0.3565], ["C", 0.3333, 0.0, 0.3565], ["C", 0.1667, 0.1667, 0.3565], ["C", 0.3333, 0.5, 0.3565], ["C", 0.5, 0.8333, 0.3565], ["C", 0.5, 0.3333, 0.3565], ["C", 0.6667, 0.6667, 0.3565], ["C", 0.8333, 0.0, 0.3565], ["C", 0.6667, 0.1667, 0.3565], ["C", 0.8333, 0.5, 0.3565], ["C", 0.0, 0.8333, 0.3565], ["C", 0.0, 0.3333, 0.3565], ["H", 0.1667, 0.6667, 0.3336], ["H", 0.3333, 0.0, 0.3336], ["H", 0.1667, 0.1667, 0.3336], ["H", 0.3333, 0.5, 0.3336], ["H", 0.5, 0.8333, 0.3336], ["H", 0.5, 0.3333, 0.3336], ["H", 0.6667, 0.6667, 0.3336], ["H", 0.8333, 0.0, 0.3336], ["H", 0.6667, 0.1667, 0.3336], ["H", 0.8333, 0.5, 0.3336], ["H", 0.0, 0.8333, 0.3336], ["H", 0.0, 0.3333, 0.3336], ["Si", 0.9948, 0.4946, 0.0002], ["Si", 0.1631, 0.833, 0.0009], ["Si", 0.9969, 0.0005, 0.0005], ["Si", 0.1726, 0.3349, 0.0015], ["Si", 0.3355, 0.666, 0.9981], ["Si", 0.3322, 0.1624, 0.9991], ["Si", 0.5012, 0.5011, 0.9986], ["Si", 0.6652, 0.8317, 0.9992], ["Si", 0.5028, 0.0025, 1.0], ["Si", 0.663, 0.3345, 0.0006], ["Si", 0.8316, 0.6658, 0.9994], ["Si", 0.8349, 0.1691, 0.0018], ["C", 0.1638, 0.6634, 0.0115], ["C", 0.333, 0.9973, 0.0135], ["C", 0.1662, 0.1652, 0.0131], ["C", 0.3347, 0.501, 0.0136], ["C", 0.4993, 0.8342, 0.0129], ["C", 0.4959, 0.3318, 0.0131], ["C", 0.6673, 0.6664, 0.0134], ["C", 0.8315, 0.0008, 0.0132], ["C", 0.6679, 0.1684, 0.0136], ["C", 0.8327, 0.4995, 0.0134], ["C", 0.9976, 0.8339, 0.0135], ["C", 0.0031, 0.3339, 0.0136], ["Si", 0.1664, 0.6659, 0.0531], ["Si", 0.3335, 0.9996, 0.0537], ["Si", 0.1671, 0.1664, 0.0537], ["Si", 0.3342, 0.5006, 0.0536], ["Si", 0.4996, 0.8331, 0.0532], ["Si", 0.499, 0.3333, 0.0533], ["Si", 0.6665, 0.6663, 0.0533], ["Si", 0.8326, 0.9996, 0.0538], ["Si", 0.6665, 0.1666, 0.054], ["Si", 0.8332, 0.5002, 0.0537], ["Si", 0.9992, 0.8335, 0.0538], ["Si", 0.0008, 0.3339, 0.0542], ["C", 0.1667, 0.5, 0.0671], ["C", 0.3333, 0.8333, 0.0671], ["C", 0.1667, 1.0, 0.0671], ["C", 0.3333, 0.3333, 0.0671], ["C", 0.5, 0.6667, 0.0671], ["C", 0.5, 0.1667, 0.0671], ["C", 0.6667, 0.5, 0.0671], ["C", 0.8333, 0.8333, 0.0671], ["C", 0.6667, 1.0, 0.0671], ["C", 0.8333, 0.3333, 0.0671], ["C", 0.0, 0.6667, 0.0671], ["C", 0.0, 0.1667, 0.0671], ["Si", 0.1667, 0.5, 0.1075], ["Si", 0.3333, 0.8333, 0.1075], ["Si", 0.1667, 1.0, 0.1075], ["Si", 0.3333, 0.3333, 0.1075], ["Si", 0.5, 0.6667, 0.1075], ["Si", 0.5, 0.1667, 0.1075], ["Si", 0.6667, 0.5, 0.1075], ["Si", 0.8333, 0.8333, 0.1075], ["Si", 0.6667, 1.0, 0.1075], ["Si", 0.8333, 0.3333, 0.1075], ["Si", 0.0, 0.6667, 0.1075], ["Si", 0.0, 0.1667, 0.1075], ["C", 0.1667, 0.6667, 0.1209], ["C", 0.3333, 0.0, 0.1209], ["C", 0.1667, 0.1667, 0.1209], ["C", 0.3333, 0.5, 0.1209], ["C", 0.5, 0.8333, 0.1209], ["C", 0.5, 0.3333, 0.1209], ["C", 0.6667, 0.6667, 0.1209], ["C", 0.8333, 0.0, 0.1209], ["C", 0.6667, 0.1667, 0.1209], ["C", 0.8333, 0.5, 0.1209], ["C", 0.0, 0.8333, 0.1209], ["C", 0.0, 0.3333, 0.1209], ["Si", 0.1667, 0.6667, 0.1612], ["Si", 0.3333, 0.0, 0.1612], ["Si", 0.1667, 0.1667, 0.1612], ["Si", 0.3333, 0.5, 0.1612], ["Si", 0.5, 0.8333, 0.1612], ["Si", 0.5, 0.3333, 0.1612], ["Si", 0.6667, 0.6667, 0.1612], ["Si", 0.8333, 0.0, 0.1612], ["Si", 0.6667, 0.1667, 0.1612], ["Si", 0.8333, 0.5, 0.1612], ["Si", 0.0, 0.8333, 0.1612], ["Si", 0.0, 0.3333, 0.1612], ["C", 1.0, 0.5, 0.1745], ["C", 0.1667, 0.8333, 0.1745], ["C", 0.0, 0.0, 0.1745], ["C", 0.1667, 0.3333, 0.1745], ["C", 0.3333, 0.6667, 0.1745], ["C", 0.3333, 0.1667, 0.1745], ["C", 0.5, 0.5, 0.1745], ["C", 0.6667, 0.8333, 0.1745], ["C", 0.5, 1.0, 0.1745], ["C", 0.6667, 0.3333, 0.1745], ["C", 0.8333, 0.6667, 0.1745], ["C", 0.8333, 0.1667, 0.1745], ["Si", 1.0, 0.5, 0.215], ["Si", 0.1667, 0.8333, 0.215], ["Si", 0.0, 0.0, 0.215], ["Si", 0.1667, 0.3333, 0.215], ["Si", 0.3333, 0.6667, 0.215], ["Si", 0.3333, 0.1667, 0.215], ["Si", 0.5, 0.5, 0.215], ["Si", 0.6667, 0.8333, 0.215], ["Si", 0.5, 1.0, 0.215], ["Si", 0.6667, 0.3333, 0.215], ["Si", 0.8333, 0.6667, 0.215], ["Si", 0.8333, 0.1667, 0.215], ["C", 0.1667, 0.6667, 0.2284], ["C", 0.3333, 0.0, 0.2284], ["C", 0.1667, 0.1667, 0.2284], ["C", 0.3333, 0.5, 0.2284], ["C", 0.5, 0.8333, 0.2284], ["C", 0.5, 0.3333, 0.2284], ["C", 0.6667, 0.6667, 0.2284], ["C", 0.8333, 0.0, 0.2284], ["C", 0.6667, 0.1667, 0.2284], ["C", 0.8333, 0.5, 0.2284], ["C", 0.0, 0.8333, 0.2284], ["C", 0.0, 0.3333, 0.2284], ["H", 0.1667, 0.6667, 0.2513], ["H", 0.3333, 0.0, 0.2513], ["H", 0.1667, 0.1667, 0.2513], ["H", 0.3333, 0.5, 0.2513], ["H", 0.5, 0.8333, 0.2513], ["H", 0.5, 0.3333, 0.2513], ["H", 0.6667, 0.6667, 0.2513], ["H", 0.8333, 0.0, 0.2513], ["H", 0.6667, 0.1667, 0.2513], ["H", 0.8333, 0.5, 0.2513], ["H", 0.0, 0.8333, 0.2513], ["H", 0.0, 0.3333, 0.2513], ["O", 0.8031, 0.176, 0.6189], ["P", 0.3771, 0.0461, 0.7383], ["O", 0.3891, 0.3253, 0.6969], ["O", 0.3809, 0.6936, 0.6211], ["O", 0.999, 0.8958, 0.9198], ["O", 0.4029, 0.6296, 0.759], ["O", 0.5606, 0.6828, 0.6579], ["P", 0.9051, 0.3224, 0.9452], ["O", 0.4095, 0.0241, 0.7059], ["P", 0.6711, 0.1861, 0.6303], ["O", 0.7001, 0.0712, 0.7012], ["O", 0.9863, 0.0032, 0.9655], ["Ga", 0.764, 0.5124, 0.8181], ["O", 0.8027, 0.7035, 0.8226], ["O", 0.9742, 0.4637, 0.9634], ["O", 0.6619, 0.7031, 0.7565], ["O", 0.8986, 0.472, 0.8329], ["Ga", 0.5134, 0.6741, 0.9467], ["O", 0.2805, 0.1194, 0.7367], ["P", 0.6649, 0.0786, 0.8452], ["O", 0.3042, 0.1639, 0.6182], ["O", 0.5818, 0.039, 0.873], ["O", 0.5254, 0.1704, 0.7496], ["Ga", 0.6001, 0.2018, 0.9401], ["O", 0.2191, 0.6183, 0.8914], ["P", 0.9194, 0.3423, 0.8263], ["O", 0.5074, 0.0259, 0.9645], ["O", 0.8512, 0.7011, 0.7187], ["O", 0.6495, 0.857, 0.619], ["O", 0.8476, 0.0228, 0.9212], ["O", 0.9272, 0.271, 0.6789], ["Ga", 0.3266, 0.9857, 0.9466], ["O", 0.1551, 0.6546, 0.6661], ["O", 0.1775, 0.3321, 0.9655], ["O", 0.0438, 0.6712, 0.9122], ["O", 0.0828, 0.8998, 0.8189], ["O", 0.4448, 0.12, 0.9161], ["O", 0.6047, 0.444, 0.7319], ["O", 0.1978, 0.4194, 0.6687], ["O", 0.3918, 0.1404, 0.8533], ["O", 0.8919, 0.2829, 0.7976], ["P", 0.5412, 0.6947, 0.7382], ["Ga", 0.4969, 0.9149, 0.7016], ["O", 0.0313, 0.3358, 0.9256], ["O", 0.3316, 0.506, 0.8538], ["O", 0.3455, 0.6613, 0.9641], ["P", 0.987, 0.7824, 0.701], ["O", 0.6059, 0.3735, 0.8383], ["Ga", 0.6497, 0.5813, 0.6451], ["O", 0.5007, 0.5859, 0.7124], ["O", 0.3236, 0.1417, 0.9647], ["O", 0.8508, 0.192, 0.9658], ["O", 0.6695, 0.3191, 0.6171], ["O", 0.1571, 0.8334, 0.6198], ["Ga", 0.7817, 0.6198, 0.7539], ["P", 0.1723, 0.651, 0.698], ["O", 0.5034, 0.8803, 0.6607], ["O", 0.3178, 0.9098, 0.7545], ["P", 0.1685, 0.1607, 0.6325], ["P", 0.0916, 0.3579, 0.6916], ["O", 0.5316, 0.0512, 0.6183], ["Ga", 0.3658, 0.5762, 0.8907], ["O", 0.5019, 0.5112, 0.9645], ["O", 0.029, 0.0282, 0.6188], ["O", 0.4345, 0.4298, 0.7768], ["O", 0.0915, 0.7241, 0.7125], ["O", 0.2318, 0.8566, 0.8773], ["O", 0.5075, 0.4812, 0.6187], ["Ga", 0.7, 0.8166, 0.8138], ["O", 0.0995, 0.2525, 0.7127], ["P", 0.4115, 0.5485, 0.7871], ["O", 0.8717, 0.9209, 0.7961], ["O", 0.5205, 0.6632, 0.8074], ["O", 0.1555, 0.8399, 0.9655], ["O", 0.6697, 0.9517, 0.8323], ["O", 0.6369, 0.4986, 0.6796], ["O", 0.7875, 0.2923, 0.9238], ["O", 0.1684, 0.1452, 0.6634], ["O", 0.8148, 0.6563, 0.6209], ["Ga", 0.0323, 0.6782, 0.642], ["O", 0.2893, 0.4115, 0.9153], ["O", 0.0745, 0.3872, 0.8394], ["O", 0.6636, 0.8298, 0.9651], ["O", 0.4287, 0.2095, 0.8011], ["O", 0.165, 0.2953, 0.6193], ["P", 0.7729, 0.227, 0.6927], ["O", 0.8196, 0.2141, 0.8499], ["P", 0.2298, 0.5281, 0.8336], ["P", 0.5185, 0.7769, 0.6414], ["O", 0.7754, 0.3459, 0.7082], ["O", 0.0595, 0.9438, 0.7029], ["O", 0.262, 0.4814, 0.8021], ["O", 0.9447, 0.7301, 0.6699], ["O", 0.7145, 0.4669, 0.7803], ["P", 0.5306, 0.4531, 0.7048], ["O", 0.9411, 0.7409, 0.7764], ["O", 0.5878, 0.1326, 0.8237], ["O", 0.327, 0.7227, 0.7066], ["O", 0.1205, 0.1578, 0.9246], ["O", 0.3139, 0.8344, 0.924], ["P", 0.1648, 0.314, 0.9333], ["O", 0.2343, 0.666, 0.8314], ["O", 0.0911, 0.4888, 0.7096], ["O", 0.6648, 0.341, 0.9663], ["O", 0.5286, 0.6877, 0.9085], ["O", 0.5779, 0.84, 0.7274], ["Ga", 0.5293, 0.3205, 0.7683], ["P", 0.2014, 0.7441, 0.9011], ["P", 0.4975, 0.2178, 0.8293], ["O", 0.6766, 0.2077, 0.6618], ["Ga", 0.1998, 0.1522, 0.7054], ["O", 0.9874, 0.5153, 0.6201], ["P", 0.9481, 0.8296, 0.8031], ["Ga", 0.4034, 0.0265, 0.8812], ["O", 0.8403, 0.6631, 0.9648], ["P", 0.9673, 0.0092, 0.9324], ["Ga", 0.9893, 0.7464, 0.9411]]}, "structure_after_r2scan": {"lattice_angstrom": [[9.228, 5.328, 0.0], [-9.228, 5.328, 0.0], [0.0, 0.0, 46.853]], "sites_fractional": [["Si", 0.0001, 0.5047, 0.5865], ["Si", 0.1667, 0.8325, 0.5862], ["Si", 0.0038, 0.0012, 0.5839], ["Si", 0.167, 0.3289, 0.5849], ["Si", 0.3407, 0.6707, 0.5861], ["Si", 0.3311, 0.1667, 0.5833], ["Si", 0.5014, 0.4968, 0.5854], ["Si", 0.6646, 0.8364, 0.5844], ["Si", 0.5039, 0.0081, 0.5835], ["Si", 0.6685, 0.3353, 0.5822], ["Si", 0.8285, 0.6659, 0.5864], ["Si", 0.8331, 0.1695, 0.5834], ["C", 0.1711, 0.6675, 0.5727], ["C", 0.3334, 0.0005, 0.5721], ["C", 0.1666, 0.1665, 0.5695], ["C", 0.3336, 0.4995, 0.5731], ["C", 0.5006, 0.8384, 0.5713], ["C", 0.4996, 0.3313, 0.5708], ["C", 0.6647, 0.6689, 0.5719], ["C", 0.8349, 0.0017, 0.5725], ["C", 0.6691, 0.1693, 0.5692], ["C", 0.8336, 0.503, 0.5713], ["C", 0.9984, 0.8317, 0.5723], ["C", 0.002, 0.3359, 0.573], ["Si", 0.1677, 0.6666, 0.5319], ["Si", 0.3331, 0.9996, 0.5313], ["Si", 0.1667, 0.1666, 0.5303], ["Si", 0.333, 0.4998, 0.5318], ["Si", 0.4994, 0.834, 0.531], ["Si", 0.4997, 0.3329, 0.5308], ["Si", 0.6664, 0.667, 0.5315], ["Si", 0.8336, 1.0, 0.5312], ["Si", 0.667, 0.167, 0.53], ["Si", 0.8337, 0.5011, 0.5312], ["Si", 0.9993, 0.8324, 0.5317], ["Si", 0.0007, 0.3343, 0.5316], ["C", 0.1667, 0.5, 0.5178], ["C", 0.3333, 0.8333, 0.5178], ["C", 0.1667, 1.0, 0.5178], ["C", 0.3333, 0.3333, 0.5178], ["C", 0.5, 0.6667, 0.5178], ["C", 0.5, 0.1667, 0.5178], ["C", 0.6667, 0.5, 0.5178], ["C", 0.8333, 0.8333, 0.5178], ["C", 0.6667, 1.0, 0.5178], ["C", 0.8333, 0.3333, 0.5178], ["C", 0.0, 0.6667, 0.5178], ["C", 0.0, 0.1667, 0.5178], ["Si", 0.1667, 0.5, 0.4774], ["Si", 0.3333, 0.8333, 0.4774], ["Si", 0.1667, 1.0, 0.4774], ["Si", 0.3333, 0.3333, 0.4774], ["Si", 0.5, 0.6667, 0.4774], ["Si", 0.5, 0.1667, 0.4774], ["Si", 0.6667, 0.5, 0.4774], ["Si", 0.8333, 0.8333, 0.4774], ["Si", 0.6667, 1.0, 0.4774], ["Si", 0.8333, 0.3333, 0.4774], ["Si", 0.0, 0.6667, 0.4774], ["Si", 0.0, 0.1667, 0.4774], ["C", 0.1667, 0.6667, 0.464], ["C", 0.3333, 0.0, 0.464], ["C", 0.1667, 0.1667, 0.464], ["C", 0.3333, 0.5, 0.464], ["C", 0.5, 0.8333, 0.464], ["C", 0.5, 0.3333, 0.464], ["C", 0.6667, 0.6667, 0.464], ["C", 0.8333, 0.0, 0.464], ["C", 0.6667, 0.1667, 0.464], ["C", 0.8333, 0.5, 0.464], ["C", 0.0, 0.8333, 0.464], ["C", 0.0, 0.3333, 0.464], ["Si", 0.1667, 0.6667, 0.4237], ["Si", 0.3333, 0.0, 0.4237], ["Si", 0.1667, 0.1667, 0.4237], ["Si", 0.3333, 0.5, 0.4237], ["Si", 0.5, 0.8333, 0.4237], ["Si", 0.5, 0.3333, 0.4237], ["Si", 0.6667, 0.6667, 0.4237], ["Si", 0.8333, 0.0, 0.4237], ["Si", 0.6667, 0.1667, 0.4237], ["Si", 0.8333, 0.5, 0.4237], ["Si", 0.0, 0.8333, 0.4237], ["Si", 0.0, 0.3333, 0.4237], ["C", 1.0, 0.5, 0.4104], ["C", 0.1667, 0.8333, 0.4104], ["C", 0.0, 0.0, 0.4104], ["C", 0.1667, 0.3333, 0.4104], ["C", 0.3333, 0.6667, 0.4104], ["C", 0.3333, 0.1667, 0.4104], ["C", 0.5, 0.5, 0.4104], ["C", 0.6667, 0.8333, 0.4104], ["C", 0.5, 1.0, 0.4104], ["C", 0.6667, 0.3333, 0.4104], ["C", 0.8333, 0.6667, 0.4104], ["C", 0.8333, 0.1667, 0.4104], ["Si", 1.0, 0.5, 0.3699], ["Si", 0.1667, 0.8333, 0.3699], ["Si", 0.0, 0.0, 0.3699], ["Si", 0.1667, 0.3333, 0.3699], ["Si", 0.3333, 0.6667, 0.3699], ["Si", 0.3333, 0.1667, 0.3699], ["Si", 0.5, 0.5, 0.3699], ["Si", 0.6667, 0.8333, 0.3699], ["Si", 0.5, 1.0, 0.3699], ["Si", 0.6667, 0.3333, 0.3699], ["Si", 0.8333, 0.6667, 0.3699], ["Si", 0.8333, 0.1667, 0.3699], ["C", 0.1667, 0.6667, 0.3565], ["C", 0.3333, 0.0, 0.3565], ["C", 0.1667, 0.1667, 0.3565], ["C", 0.3333, 0.5, 0.3565], ["C", 0.5, 0.8333, 0.3565], ["C", 0.5, 0.3333, 0.3565], ["C", 0.6667, 0.6667, 0.3565], ["C", 0.8333, 0.0, 0.3565], ["C", 0.6667, 0.1667, 0.3565], ["C", 0.8333, 0.5, 0.3565], ["C", 0.0, 0.8333, 0.3565], ["C", 0.0, 0.3333, 0.3565], ["H", 0.1667, 0.6667, 0.3336], ["H", 0.3333, 0.0, 0.3336], ["H", 0.1667, 0.1667, 0.3336], ["H", 0.3333, 0.5, 0.3336], ["H", 0.5, 0.8333, 0.3336], ["H", 0.5, 0.3333, 0.3336], ["H", 0.6667, 0.6667, 0.3336], ["H", 0.8333, 0.0, 0.3336], ["H", 0.6667, 0.1667, 0.3336], ["H", 0.8333, 0.5, 0.3336], ["H", 0.0, 0.8333, 0.3336], ["H", 0.0, 0.3333, 0.3336], ["Si", 0.995, 0.4941, 0.0004], ["Si", 0.1631, 0.8325, 0.0009], ["Si", 0.9965, 0.9995, 0.0006], ["Si", 0.1719, 0.3337, 0.0017], ["Si", 0.3351, 0.6651, 0.9986], ["Si", 0.3323, 0.1617, 0.9989], ["Si", 0.501, 0.5006, 0.9989], ["Si", 0.6649, 0.831, 0.9995], ["Si", 0.5028, 0.0013, 0.0003], ["Si", 0.6626, 0.3335, 0.0007], ["Si", 0.8322, 0.665, 0.9995], ["Si", 0.8347, 0.1685, 0.002], ["C", 0.1636, 0.6633, 0.0116], ["C", 0.333, 0.9967, 0.0136], ["C", 0.1661, 0.1643, 0.013], ["C", 0.3341, 0.4998, 0.0138], ["C", 0.4992, 0.8335, 0.0132], ["C", 0.4959, 0.3312, 0.0131], ["C", 0.6678, 0.6659, 0.0135], ["C", 0.8316, 0.0003, 0.0133], ["C", 0.668, 0.1678, 0.0137], ["C", 0.8324, 0.4985, 0.0135], ["C", 0.9978, 0.8336, 0.0135], ["C", 0.0031, 0.3334, 0.0138], ["Si", 0.1662, 0.6657, 0.0531], ["Si", 0.3334, 0.9993, 0.0536], ["Si", 0.1671, 0.1662, 0.0536], ["Si", 0.334, 0.5002, 0.0536], ["Si", 0.4996, 0.8331, 0.0533], ["Si", 0.4988, 0.3331, 0.0533], ["Si", 0.6667, 0.6662, 0.0533], ["Si", 0.8325, 0.9995, 0.0537], ["Si", 0.6665, 0.1664, 0.0539], ["Si", 0.833, 0.5, 0.0537], ["Si", 0.9992, 0.8334, 0.0537], ["Si", 0.0009, 0.3337, 0.0541], ["C", 0.1667, 0.5, 0.0671], ["C", 0.3333, 0.8333, 0.0671], ["C", 0.1667, 1.0, 0.0671], ["C", 0.3333, 0.3333, 0.0671], ["C", 0.5, 0.6667, 0.0671], ["C", 0.5, 0.1667, 0.0671], ["C", 0.6667, 0.5, 0.0671], ["C", 0.8333, 0.8333, 0.0671], ["C", 0.6667, 1.0, 0.0671], ["C", 0.8333, 0.3333, 0.0671], ["C", 0.0, 0.6667, 0.0671], ["C", 0.0, 0.1667, 0.0671], ["Si", 0.1667, 0.5, 0.1075], ["Si", 0.3333, 0.8333, 0.1075], ["Si", 0.1667, 1.0, 0.1075], ["Si", 0.3333, 0.3333, 0.1075], ["Si", 0.5, 0.6667, 0.1075], ["Si", 0.5, 0.1667, 0.1075], ["Si", 0.6667, 0.5, 0.1075], ["Si", 0.8333, 0.8333, 0.1075], ["Si", 0.6667, 1.0, 0.1075], ["Si", 0.8333, 0.3333, 0.1075], ["Si", 0.0, 0.6667, 0.1075], ["Si", 0.0, 0.1667, 0.1075], ["C", 0.1667, 0.6667, 0.1209], ["C", 0.3333, 0.0, 0.1209], ["C", 0.1667, 0.1667, 0.1209], ["C", 0.3333, 0.5, 0.1209], ["C", 0.5, 0.8333, 0.1209], ["C", 0.5, 0.3333, 0.1209], ["C", 0.6667, 0.6667, 0.1209], ["C", 0.8333, 0.0, 0.1209], ["C", 0.6667, 0.1667, 0.1209], ["C", 0.8333, 0.5, 0.1209], ["C", 0.0, 0.8333, 0.1209], ["C", 0.0, 0.3333, 0.1209], ["Si", 0.1667, 0.6667, 0.1612], ["Si", 0.3333, 0.0, 0.1612], ["Si", 0.1667, 0.1667, 0.1612], ["Si", 0.3333, 0.5, 0.1612], ["Si", 0.5, 0.8333, 0.1612], ["Si", 0.5, 0.3333, 0.1612], ["Si", 0.6667, 0.6667, 0.1612], ["Si", 0.8333, 0.0, 0.1612], ["Si", 0.6667, 0.1667, 0.1612], ["Si", 0.8333, 0.5, 0.1612], ["Si", 0.0, 0.8333, 0.1612], ["Si", 0.0, 0.3333, 0.1612], ["C", 1.0, 0.5, 0.1745], ["C", 0.1667, 0.8333, 0.1745], ["C", 0.0, 0.0, 0.1745], ["C", 0.1667, 0.3333, 0.1745], ["C", 0.3333, 0.6667, 0.1745], ["C", 0.3333, 0.1667, 0.1745], ["C", 0.5, 0.5, 0.1745], ["C", 0.6667, 0.8333, 0.1745], ["C", 0.5, 1.0, 0.1745], ["C", 0.6667, 0.3333, 0.1745], ["C", 0.8333, 0.6667, 0.1745], ["C", 0.8333, 0.1667, 0.1745], ["Si", 1.0, 0.5, 0.215], ["Si", 0.1667, 0.8333, 0.215], ["Si", 0.0, 0.0, 0.215], ["Si", 0.1667, 0.3333, 0.215], ["Si", 0.3333, 0.6667, 0.215], ["Si", 0.3333, 0.1667, 0.215], ["Si", 0.5, 0.5, 0.215], ["Si", 0.6667, 0.8333, 0.215], ["Si", 0.5, 1.0, 0.215], ["Si", 0.6667, 0.3333, 0.215], ["Si", 0.8333, 0.6667, 0.215], ["Si", 0.8333, 0.1667, 0.215], ["C", 0.1667, 0.6667, 0.2284], ["C", 0.3333, 0.0, 0.2284], ["C", 0.1667, 0.1667, 0.2284], ["C", 0.3333, 0.5, 0.2284], ["C", 0.5, 0.8333, 0.2284], ["C", 0.5, 0.3333, 0.2284], ["C", 0.6667, 0.6667, 0.2284], ["C", 0.8333, 0.0, 0.2284], ["C", 0.6667, 0.1667, 0.2284], ["C", 0.8333, 0.5, 0.2284], ["C", 0.0, 0.8333, 0.2284], ["C", 0.0, 0.3333, 0.2284], ["H", 0.1667, 0.6667, 0.2513], ["H", 0.3333, 0.0, 0.2513], ["H", 0.1667, 0.1667, 0.2513], ["H", 0.3333, 0.5, 0.2513], ["H", 0.5, 0.8333, 0.2513], ["H", 0.5, 0.3333, 0.2513], ["H", 0.6667, 0.6667, 0.2513], ["H", 0.8333, 0.0, 0.2513], ["H", 0.6667, 0.1667, 0.2513], ["H", 0.8333, 0.5, 0.2513], ["H", 0.0, 0.8333, 0.2513], ["H", 0.0, 0.3333, 0.2513], ["O", 0.807, 0.1738, 0.6188], ["P", 0.3928, 0.0375, 0.7389], ["O", 0.4049, 0.3165, 0.6954], ["O", 0.3822, 0.6897, 0.6212], ["O", 0.9948, 0.8919, 0.9199], ["O", 0.4185, 0.6273, 0.7604], ["O", 0.5597, 0.6761, 0.6583], ["P", 0.9064, 0.3228, 0.9453], ["O", 0.4287, 0.0193, 0.7066], ["P", 0.6756, 0.1834, 0.6307], ["O", 0.7144, 0.058, 0.6996], ["O", 0.9848, 0.0011, 0.9655], ["Ga", 0.774, 0.4979, 0.8178], ["O", 0.8144, 0.6888, 0.8233], ["O", 0.9751, 0.4633, 0.9637], ["O", 0.6739, 0.691, 0.7569], ["O", 0.9058, 0.4508, 0.8315], ["Ga", 0.512, 0.6731, 0.9471], ["O", 0.3073, 0.124, 0.7372], ["P", 0.667, 0.0596, 0.8433], ["O", 0.3056, 0.1618, 0.6185], ["O", 0.5873, 0.0229, 0.8716], ["O", 0.5407, 0.1548, 0.7519], ["Ga", 0.6022, 0.1998, 0.9401], ["O", 0.2191, 0.6108, 0.8921], ["P", 0.9258, 0.3216, 0.8243], ["O", 0.5077, 0.0238, 0.9648], ["O", 0.8686, 0.7019, 0.7196], ["O", 0.651, 0.8514, 0.6194], ["O", 0.846, 0.022, 0.9216], ["O", 0.9426, 0.261, 0.6793], ["Ga", 0.3291, 0.9835, 0.9465], ["O", 0.1677, 0.6462, 0.6664], ["O", 0.1765, 0.329, 0.9658], ["O", 0.0455, 0.6692, 0.9121], ["O", 0.0932, 0.8865, 0.8197], ["O", 0.4501, 0.1126, 0.9156], ["O", 0.6196, 0.4325, 0.7308], ["O", 0.2139, 0.4144, 0.6695], ["O", 0.4011, 0.1315, 0.8531], ["O", 0.9008, 0.2647, 0.7955], ["P", 0.5536, 0.6847, 0.7387], ["Ga", 0.5101, 0.9055, 0.7018], ["O", 0.0331, 0.3359, 0.926], ["O", 0.3325, 0.4907, 0.8546], ["O", 0.345, 0.6604, 0.9645], ["P", 0.0042, 0.7776, 0.7017], ["O", 0.6188, 0.36, 0.8387], ["Ga", 0.6516, 0.578, 0.6449], ["O", 0.5065, 0.571, 0.7138], ["O", 0.3262, 0.1399, 0.9646], ["O", 0.8513, 0.1924, 0.966], ["O", 0.6722, 0.3165, 0.6179], ["O", 0.1649, 0.8312, 0.6203], ["Ga", 0.7946, 0.6076, 0.7537], ["P", 0.1849, 0.6418, 0.6982], ["O", 0.5049, 0.8743, 0.6608], ["O", 0.3224, 0.8985, 0.7541], ["P", 0.1691, 0.1567, 0.6327], ["P", 0.1067, 0.3503, 0.6922], ["O", 0.5349, 0.049, 0.619], ["Ga", 0.3667, 0.5697, 0.8907], ["O", 0.5019, 0.511, 0.9648], ["O", 0.0298, 0.024, 0.6192], ["O", 0.4363, 0.4137, 0.7731], ["O", 0.1012, 0.7107, 0.713], ["O", 0.2383, 0.8501, 0.8771], ["O", 0.5086, 0.4782, 0.6189], ["Ga", 0.7081, 0.7979, 0.813], ["O", 0.1172, 0.2477, 0.7136], ["P", 0.4209, 0.5313, 0.7866], ["O", 0.8824, 0.9053, 0.7965], ["O", 0.5334, 0.6336, 0.8081], ["O", 0.1562, 0.8404, 0.9655], ["O", 0.6672, 0.9299, 0.8303], ["O", 0.6514, 0.5013, 0.6793], ["O", 0.7896, 0.2941, 0.924], ["O", 0.1694, 0.1385, 0.6636], ["O", 0.8155, 0.6576, 0.6212], ["Ga", 0.0476, 0.676, 0.6427], ["O", 0.292, 0.4085, 0.9163], ["O", 0.0797, 0.3659, 0.8381], ["O", 0.6622, 0.8286, 0.9654], ["O", 0.4365, 0.2058, 0.8013], ["O", 0.1637, 0.2909, 0.6198], ["P", 0.7873, 0.2156, 0.6927], ["O", 0.8246, 0.1915, 0.8475], ["P", 0.234, 0.5089, 0.833], ["P", 0.5198, 0.7711, 0.6414], ["O", 0.7905, 0.331, 0.7096], ["O", 0.0852, 0.9392, 0.7042], ["O", 0.2728, 0.4626, 0.8021], ["O", 0.9612, 0.7282, 0.6705], ["O", 0.7192, 0.455, 0.7802], ["P", 0.5438, 0.4454, 0.7044], ["O", 0.9515, 0.7237, 0.7773], ["O", 0.5902, 0.1165, 0.8225], ["O", 0.3391, 0.7144, 0.7072], ["O", 0.1189, 0.1547, 0.9249], ["O", 0.3135, 0.8284, 0.9246], ["P", 0.1646, 0.3112, 0.9335], ["O", 0.2369, 0.6458, 0.8304], ["O", 0.104, 0.4799, 0.71], ["O", 0.6631, 0.3375, 0.9664], ["O", 0.5275, 0.6859, 0.9089], ["O", 0.5911, 0.8293, 0.7275], ["Ga", 0.5361, 0.3076, 0.7673], ["P", 0.2034, 0.7386, 0.9013], ["P", 0.5058, 0.2073, 0.8289], ["O", 0.6885, 0.2041, 0.6622], ["Ga", 0.2183, 0.148, 0.7058], ["O", 0.991, 0.5134, 0.6205], ["P", 0.9589, 0.814, 0.8037], ["Ga", 0.4126, 0.0176, 0.8809], ["O", 0.8432, 0.6623, 0.965], ["P", 0.965, 0.0064, 0.9324], ["Ga", 0.9906, 0.7445, 0.9409]]}, "definitions": "The barrier for holes is the channel's valence edge less the insulator's, and that for electrons is the insulator's conduction edge less the channel's. By our own rule, the glass's valence edge passes over one filled level for every 20 anions, which in oxides usually puts it 0.2 to 0.7 eV under the highest, and with nitrogen can put it further. Its conduction edge passes over up to as many empty levels that are spread over fewer than ten atoms.", "run_times": ["r²SCAN and HSE06 on the channel's crystal (8 atoms): 8 s on 16 vCPUs (Intel Xeon).", "melt, quench and vibrations of the glass with PET-MAD, 6 runs (118 atoms): 2,053 to 2,282 s each on 4 vCPUs (AMD EPYC).", "r²SCAN relaxation of the glass in the DFT code, 6 runs (118 atoms): 238 to 796 s each on 16 vCPUs (AMD EPYC, Intel Xeon).", "levels of the glass in the DFT code, once with HSE06 and twice with dielectric-dependent PBE0, 6 runs (118 atoms): 282 to 841 s each on 16 vCPUs (AMD EPYC, Intel Xeon).", "melt and quench of the insulator on the channel with PET-MAD, 10 runs (285 atoms): 935 to 1,961 s each on 16 vCPUs (AMD EPYC).", "r²SCAN relaxation of the stack in the DFT code, 10 runs (381 atoms): 214 to 496 s each on 16 vCPUs (AMD EPYC, Intel Xeon)."]}